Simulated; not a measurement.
{"formula": "CsLi2TeCl", "space_group": "I4mm", "property": "relaxed structure and formation energy", "method": {"name": "r²SCAN+rVV10", "program": "dft"}, "notes": ["A learned potential took the relaxation's first steps, and DFT finished it. No distortion of lower symmetry was looked for, except any that an order of spins or orbitals brings, so the crystal may be unstable against one.", "The values with spin–orbit coupling rest on a further run, with no atom moved. All the others leave it out.", "The hull is built from a list of measured and predicted phases of these elements, in the same method. Most of those were relaxed by a learned potential and then loosely by DFT, which in a few left the potential's cell as it was.", "The formation energy is relative to bcc Cs, bcc Li, trigonal Te and Cl₂ molecules.", "Our list of phases has no other structure of this formula, so none was compared.", "The gap in r²SCAN+rVV10 is typically 20 to 30% too narrow, by our tests.", "With spin–orbit coupling a gap in r²SCAN+rVV10 is usually too narrow, so it needn't be nearer the real one than the gap without."], "structure": {"cell": {"a": 4.517, "c": 13.958}, "sites": [["Cs", "2a", 0, 0, 0], ["Li", "4b", 0, 0.5, 0.2549], ["Te", "2a", 0, 0, 0.6533], ["Cl", "2a", 0, 0, 0.3465]], "relaxed_in": "r²SCAN+rVV10", "before_relaxation": {"source": "a calculated one from the Alexandria database", "space_group": "I4mm", "cell": {"a": 4.592, "c": 14.511}, "sites": [["Cs", "2a", 0, 0, 0], ["Li", "4b", 0, 0.5, 0.2444], ["Te", "2a", 0, 0, 0.6451], ["Cl", "2a", 0, 0, 0.3311]]}}, "values": {"formation_energy_eV_per_atom": -1.593, "energy_above_hull_meV_per_atom": 50, "cohesive_energy_eV_per_atom": 3.16, "band_gap_eV": 3.09, "gap_is_direct": false, "least_direct_gap_eV": 3.21, "density_g_per_cm3": 3.61, "volume_Å3_per_atom": 28.48, "magnetic_order": "none", "formation_energy_with_spin_orbit_eV_per_atom": -1.59, "band_gap_with_spin_orbit_eV": 2.98, "least_direct_gap_with_spin_orbit_eV": 2.98, "dimensions_of_bonding": 3, "is_polar": true, "nearest_neighbours_Å": {"Li–Cl": 2.6, "Li–Te": 2.67, "Cs–Te": 3.84}, "neighbours": {"Cs": "4 Te at 3.84 Å and 4 Cl at 3.85 Å [CsTe₄Cl₄ cube]", "Li": "2 Cl at 2.60 Å and 2 Te at 2.67 Å [LiCl₂Te₂ tetrahedron, angles 105 to 121°]", "Te": "4 Li at 2.67 Å and 4 Cs at 3.84 Å", "Cl": "4 Li at 2.60 Å and 4 Cs at 3.85 Å"}, "shortest_distances_of_other_pairs_Å": {"Li–Li": 3.19}, "lowest_mixture_of_other_formulas": [{"formula": "Li2Te", "space_group": "Fm-3m", "share_of_atoms": 0.6, "formation_energy_eV_per_atom": -1.178, "structure_is_from": "the Materials Project"}, {"formula": "CsCl", "space_group": "Pm-3m", "share_of_atoms": 0.4, "formation_energy_eV_per_atom": -2.341, "structure_is_from": "the Materials Project"}], "energy_above_that_mixture_meV_per_atom": 50}, "notes_on_the_results": {"notes": ["Through its 2 Te and 2 Cl, Li shares edges with 4 Li, and corners with 4 Li (Li–Te/Cl–Li 116 to 121°). That count leaves out Cs.", "No moments survive from a start with parallel spins.", "The band gap is indirect, from a point near k = (0.43, 0, 0.92) to Γ. The least direct gap lies at Γ. Here k is in the reciprocal axes of the conventional cell."], "on_the_method": {"known_error": "On compounds with a large volume per atom in our tests, it missed measured formation enthalpies by 0.06 eV per atom and volumes by 1.7% on average. Its competing phases and elements may have used any of our builds. Put on one zero, their energies agreed within 0.13 meV per atom in nine of ten, but about one magnetic run in fifty ended in another state."}}, "run_times": {"relaxation_and_ground_state": ["The learned potential PET-MAD, first guess at the structure, which DFT may not use (5 atoms): 11 s on 4 vCPUs (AMD EPYC).", "r²SCAN+rVV10 single point, 3 runs (5 atoms): from 6 s (36 k-points) to 10 s (256 k-points) on 4 vCPUs (Intel Xeon), summing to 25 s.", "r²SCAN+rVV10 relaxation (5 atoms, 75 k-points, 5 steps): 16 s on 4 vCPUs (Intel Xeon).", "r²SCAN+rVV10 single point with band energies, 2 runs (5 atoms, 75 k-points): 9 s (bands at 13 k-points) and 14 s (bands at 54 k-points) on 4 vCPUs (Intel Xeon).", "r²SCAN+rVV10+SOC single point with band energies (5 atoms, 36 k-points, bands at 9 k-points): 12 s on 4 vCPUs (Intel Xeon).", "r²SCAN+rVV10+SOC single point with band energies (5 atoms, 36 k-points, with a search for the band edges over many further k-points): 6 s on 16 vCPUs (Intel Xeon).", "Together these used 7.4 vCPU-minutes."]}}